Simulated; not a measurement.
{"formula": "La2MnNiSi4", "space_group": "Amm2", "property": "altermagnetism and spin splitting", "method": {"name": "r²SCAN", "program": "dft", "known_error": "Its classing of a given order agreed with a second analysis for all 137 antiferromagnets in our tests, so it is as sure as the calculated order and structure."}, "notes": ["The remaining notes are on the crystal's structure and ground state.", "r²SCAN can give a metal moments that are too large, or that the real one lacks, and can choose the wrong order."], "structure": {"cell": {"a": 4.127, "b": 4.245, "c": 17.173}, "sites": [["La", "2a", 0, 0, 0], ["La", "2b", 0.5, 0, 0.2074], ["Mn", "2a", 0, 0, 0.3528], ["Ni", "2b", 0.5, 0, 0.8546], ["Si", "2a", 0, 0, 0.6391], ["Si", "2a", 0, 0, 0.7834], ["Si", "2b", 0.5, 0, 0.4252], ["Si", "2b", 0.5, 0, 0.5672]], "relaxed_in": "r²SCAN", "starting_structure": "a calculated one from the Open Quantum Materials Database"}, "values": {"is_altermagnet": false, "largest_spin_moment_within_a_sphere_μB": 3.37}, "ground_state": {"method": "r²SCAN", "program": "dft", "energy_above_hull_meV_per_atom": 42, "magnetic_order": "antiferromagnetic"}, "notes_on_the_results": {"notes": ["In the calculated order, spins are parallel out to 8.49 Å, and opposed in all of the Mn–Mn pairs at 8.85 Å and in none at 9.28 Å. The real crystal's pattern can be another.", "It isn't an altermagnet, since a translation takes one spin's atoms to the other's, which makes the two spins' bands the same at every k-point. None of the orders that were searched is one."]}}